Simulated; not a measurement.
{"formula": "C12H19BiN2O4S", "space_group": "Pc", "property": "refractive index and optical absorption", "method": {"name": "r²SCAN+rVV10 by independent particles, moved to HSE06's gap, without excitons, local fields, phonons or spin–orbit coupling", "program": "dft", "known_error": "In our tests on 54 crystals with direct gaps over 1.2 eV, it missed the refractive index measured below the gap by 3% on average, while Abbe numbers were about a quarter too high, and absorption near the edge was often only half the measured."}, "notes": ["Local fields would lower the index and the absorption most for light polarised perpendicular to its chains. If p, d or f levels of Bi form a band edge, spin–orbit coupling mixes them, which can brighten a weak or forbidden transition, though not one that parity forbids.", "The onsets share the error of HSE06's gap. In our tests on 56 compounds of Tl, Pb or Bi, HSE06 without spin–orbit coupling missed the measured gap by 0.5 eV on average, and was usually too wide.", "Coordinates of k are in the reciprocal axes of the conventional cell.", "The remaining notes are on the crystal's structure and ground state.", "The gap in r²SCAN+rVV10 is typically 20 to 30% too narrow, by our tests.", "With spin–orbit coupling a gap in r²SCAN+rVV10 is usually too narrow, so it needn't be nearer the real one than the gap without."], "caution": "Some of these results are doubtful; see the notes after them.", "structure": {"cell": {"a": 8.821, "b": 8.447, "c": 11.107, "beta": 106.6}, "sites": [["N", "2a", -0.001, 0.0326, -0.0016], ["N", "2a", 0.4121, 0.3299, 0.7015], ["H", "2a", 0.0152, 0.1958, 0.1439], ["H", "2a", 0.0638, 0.1066, 0.8392], ["H", "2a", 0.0548, 0.4177, 0.279], ["H", "2a", 0.0737, 0.2542, 0.9548], ["H", "2a", 0.3073, 0.4803, 0.5499], ["H", "2a", 0.3245, 0.3116, 0.8564], ["H", "2a", 0.3405, 0.5097, 0.8068], ["H", "2a", 0.4909, 0.3968, 0.5475], ["H", "2a", 0.4836, 0.4448, 0.1543], ["H", "2a", 0.557, 0.1943, 0.8476], ["H", "2a", 0.6263, 0.3919, 0.8383], ["H", "2a", 0.6426, 0.2482, 0.726], ["H", "2a", 0.702, 0.3362, 0.4891], ["H", "2a", 0.7772, 0.4464, 0.1465], ["H", "2a", 0.7757, 0.0767, 0.4145], ["H", "2a", 0.8178, 0.1484, 0.0541], ["H", "2a", 0.8866, 0.1957, 0.8548], ["H", "2a", 0.9354, 0.1386, 0.3576], ["H", "2a", 0.9309, 0.0095, 0.1637], ["Bi", "2a", 0.2734, 0.0894, 0.587], ["C", "2a", 0.0054, 0.1539, 0.9056], ["C", "2a", 0.0219, 0.4875, 0.7105], ["C", "2a", 0.0925, 0.2601, 0.6086], ["C", "2a", 0.1365, 0.3813, 0.6962], ["C", "2a", 0.3068, 0.3889, 0.7744], ["C", "2a", 0.4254, 0.4482, 0.6075], ["C", "2a", 0.5689, 0.2887, 0.7839], ["C", "2a", 0.8233, 0.3499, 0.5468], ["C", "2a", 0.8664, 0.471, 0.6354], ["C", "2a", 0.902, 0.1065, 0.442], ["C", "2a", 0.9377, 0.2426, 0.5339], ["C", "2a", 0.9372, 0.1012, 0.0964], ["O", "2a", 0.2216, 0.2116, 0.3863], ["O", "2a", 0.3017, 0.0241, 0.7972], ["O", "2a", 0.2996, 0.2279, 0.1938], ["O", "2a", 0.4972, 0.175, 0.3956], ["S", "2a", 0.3353, 0.1522, 0.3172]], "relaxed_in": "r²SCAN+rVV10", "starting_structure": "a measured one from the Crystallography Open Database"}, "values": {"refractive_index_at_long_wavelengths": 1.69, "electronic_permittivity": 2.86, "refractive_index_at_589_nm": 1.72, "refractive_index_at_589_nm_by_polarisation": {"at 18° from c": 1.67, "along b": 1.72, "at 35° from a": 1.78}, "birefringence_at_long_wavelengths": 0.099, "birefringence_at_589_nm": 0.113, "abbe_number": 30, "onset_of_direct_absorption_at_1_per_μm_eV": 5.17, "onset_above_band_gap_eV": 0.08, "onset_of_direct_absorption_at_10_per_μm_eV": 5.31, "direct_absorption_at_589_nm_per_μm": 0, "efficiency_of_an_ideal_solar_cell_0.5_μm_thick_by_direct_absorption_percent": 0.0}, "ground_state": {"method": "r²SCAN+rVV10", "program": "dft", "energy_above_hull_meV_per_atom": 185, "magnetic_order": "none"}, "notes_on_the_results": {"notes": ["Every transition is moved up by 0.85 eV, which makes the least direct gap 5.17 eV, as in HSE06. The band gap in HSE06 is 5.09 eV, and without phonons nothing is absorbed between the two.", "The transition across r²SCAN+rVV10's least direct gap, at the zone-boundary point k = (0.5, 0.5, 0), is weak: its Kane energy 2|p|²/m is 0.38 eV, as a mean over polarisations. The first transition at that point whose mean Kane energy is 1 eV or more lies 0.40 eV higher.", "The polarisations' onsets lie close together: their spread, from where one reaches 1 per μm to where all do, is 0.02 eV.", "Up to 12 eV, the mean ε₂, smoothed by 0.1 eV, has peaks of 4.7 at 5.7 eV, 1.2 at 6.7 eV, 1.8 at 7.3 eV and 1.6 at 8.6 eV.", "Spin–orbit coupling, which is left out, narrows the least direct gap by 0.37 eV, and may move the onsets by as much.", "The remaining notes are on the crystal's structure and ground state.", "The crystal's relaxation moved far from the starting structure.", "Its volume ends 5% smaller than in the measured structure from which it began. The calculation leaves out thermal and zero-point expansion."]}, "run_times": {"this_property": ["HSE06 single point with band energies (78 atoms, 12 k-points, bands at 6 k-points): 47 s on 32 vCPUs (AMD EPYC).", "r²SCAN+rVV10 single point with independent-particle optics (78 atoms, 24 k-points, 312 bands, k·p interpolation between the k-points): 1.7 min on 16 vCPUs (AMD EPYC).", "r²SCAN+rVV10 single point with independent-particle optics (78 atoms, 24 k-points, 1 k-point for the optics, 118 empty bands): 58 s on 16 vCPUs (AMD EPYC).", "Together these used 67 vCPU-minutes."]}}